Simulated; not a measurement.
{"formula": "Sr3In5", "space_group": "Cmcm", "property": "surface energy and work function", "of": {"face": "(0 0 1)", "terminations": ["SrIn, with Sr at 2.36 Å beneath it as cut", "Sr, with In at 0.13 Å beneath it as cut"]}, "method": {"name": "r²SCAN on a slab", "program": "dft", "known_error": "In our r²SCAN tests, work functions were 0.2 eV too low on average and up to 0.7 (37 faces of 16 crystals), and five elements' mean surface energies within 21% of measurement; compounds' are untested."}, "notes": ["The surface stress is rough: in our test on one face of a metal, it went from 0.8 to 1.9 N/m with the mesh and the thickness.", "The cut breaks 16.7 Sr–In (3.53 to 3.64 Å), 10.0 Sr–Sr (4.08 to 4.35 Å) and 3.3 In–In (2.98 Å) bonds per nm², for the two new faces together.", "The slab's two sides differ, so its energy and stress are their means, and any pair of numbers is in the order of the terminations.", "The slab is bare and stoichiometric. A learned potential (PET-OMat) chose its cut and starting positions, from which r²SCAN relaxed it, with its middle held. A reconstruction may have been missed, and no other thickness was tried."], "structure": {"cell": {"a": 4.981, "b": 12.007, "c": 16.772}, "sites": [["Sr", "4c", 0, 0.1347, 0.25], ["Sr", "8f", 0, 0.412, 0.1091], ["In", "4c", 0, 0.8443, 0.25], ["In", "8f", 0, 0.1162, 0.0333], ["In", "8f", 0, 0.2914, 0.6013]], "relaxed_in": "r²SCAN", "starting_structure": "a calculated one from the Materials Cloud three-dimensional crystals database, as copied in the data set Massive Atomic Diversity", "slab": {"atoms": 16, "thickness_A": 16.8, "surface_cell": {"a": 4.98, "b": 6.5, "gamma": 67.5}}}, "values": {"mean_surface_energy_J_per_m2": 0.64, "work_function_eV": [3.08, 2.89], "mean_tensile_surface_stress_averaged_over_directions_N_per_m": 0.4, "outer_atoms_move_out_from_slab_middle_A": [{"Sr": 0.07, "In": -0.03}, {"Sr": -0.1}]}, "ground_state": {"method": "r²SCAN", "program": "dft", "energy_above_hull_meV_per_atom": 3, "magnetic_order": "none"}, "notes_on_the_results": {"notes": ["Another cut of this face gives 0.75 J/m²."]}, "run_times": {"this_property": ["The learned potential PET-OMat, first guess at the structure, which DFT may not use (16 atoms): 10 s on 4 vCPUs (AMD EPYC).", "The learned potential PET-OMat, screening and relaxations of candidate slabs, 3 runs (at most 112 atoms): from 35 s (1 face) to 5.2 min (14 faces) on 16 vCPUs (AMD EPYC), summing to 6.4 min.", "r²SCAN relaxation in a fixed cell, 4 runs (cell with vacuum, 4 steps): from 33 s (32 atoms, 24 k-points) to 78 s (80 atoms, 9 k-points) on 16 vCPUs (AMD EPYC), summing to 3.5 min.", "r²SCAN single point, 8 runs: from 25 s (16 atoms, 484 k-points) to 2.1 min (80 atoms, 20 k-points, cell with vacuum) on 16 vCPUs (AMD EPYC), summing to 7.7 min.", "Together these used 4.7 vCPU-hours.", "These runs were for 4 cuts of its faces together."]}}